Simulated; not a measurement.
{"formula": "LaYCrN4", "space_group": "P2_1/m", "property": "Seebeck coefficient against doping and temperature", "of": {"carriers": "holes"}, "method": {"name": "Boltzmann equation at a constant relaxation time, on HSE06's bands with spin–orbit coupling, as our own script fitted them to its levels and r²SCAN's", "program": "The DFT code and BoltzTraP2 26.3.1", "known_error": "In our only tests with gaps over 1 eV in r²SCAN, on three oxides and TiCoSb, whose gaps reach 2.2 eV, it fell short of all 14 measured coefficients, typically by a third."}, "notes": ["BoltzTraP2 interpolated the bands from 327 k-points that symmetry leaves distinct, and misses further points near the edges by about 1 meV.", "Each mass is that of one parabolic band with as many holes and the same conductivity or Seebeck coefficient.", "The values without an axis are for grains of all orientations side by side. In so low a symmetry the axes are the conductivity's principal ones, which are found anew at each doping and temperature.", "While one sign of carrier conducts, the coefficient depends on how the relaxation time changes with energy, and not on its length. The second set of values has scattering in proportion to the density of states, which in doped crystals missed measurements by more, nearly always falling short, and sometimes had the wrong sign.", "The highest power factor is sought among the dopings of 10¹⁷ to 10²¹ per cm³ that give the coefficient the carriers' own sign, and leave the Fermi level within 0.5 eV of the gap.", "Doping only moves the Fermi level in the static crystal's bands, which is crude at 10²¹ per cm³. Phonon drag and polarons are left out, and whether the crystal can be so doped or so heated isn't calculated.", "The remaining notes are on the crystal's structure and ground state.", "The gap in r²SCAN is typically 20 to 30% too narrow, by our tests."], "structure": {"cell": {"a": 5.566, "b": 5.528, "c": 6.913, "beta": 108.19}, "sites": [["La", "2e", 0.218, 0.25, 0.4316], ["Y", "2e", 0.2937, 0.25, 0.9618], ["Cr", "2e", 0.7397, 0.25, 0.8119], ["N", "2e", 0.9143, 0.25, 0.0602], ["N", "2e", 0.9383, 0.25, 0.6618], ["N", "4f", 0.4651, 0.5067, 0.2418]], "relaxed_in": "r²SCAN", "starting_structure": "a calculated one from the Alexandria database"}, "values": {"net_doping_per_cm3": [1e+18, 1e+19, 1e+20, 1e+21], "seebeck_coefficient_microvolt_per_K": {"300 K": [609, 411, 218, 65], "600 K": [685, 487, 290, 104], "900 K": [723, 524, 326, 132]}, "seebeck_coefficient_with_scattering_by_density_of_states_microvolt_per_K": {"300 K": [570, 372, 179, 43], "600 K": [646, 448, 252, 77], "900 K": [687, 489, 292, 101]}, "seebeck_coefficient_by_axis_microvolt_per_K": {"best conducting": {"300 K": [610, 412, 219, 71], "600 K": [690, 492, 295, 109], "900 K": [726, 528, 330, 133]}, "second": {"300 K": [602, 404, 210, 49], "600 K": [669, 471, 274, 80], "900 K": [704, 506, 308, 112]}, "third": {"300 K": [615, 416, 216, 28], "600 K": [662, 464, 265, 72], "900 K": [714, 516, 319, 147]}}, "conductivity_over_relaxation_time_1e18_per_ohm_m_s": {"300 K": [0.019, 0.19, 1.9, 16], "600 K": [0.017, 0.17, 1.7, 14], "900 K": [0.014, 0.14, 1.4, 12]}, "conductivity_over_relaxation_time_by_axis_1e18_per_ohm_m_s": {"best conducting": {"300 K": [0.044, 0.44, 4.3, 39], "600 K": [0.04, 0.4, 4.0, 36], "900 K": [0.035, 0.35, 3.4, 30]}, "second": {"300 K": [0.008, 0.08, 0.79, 6.1], "600 K": [0.0065, 0.065, 0.63, 4.9], "900 K": [0.0051, 0.051, 0.49, 3.9]}, "third": {"300 K": [0.0045, 0.045, 0.46, 3.0], "600 K": [0.0037, 0.037, 0.36, 2.4], "900 K": [0.0028, 0.028, 0.28, 2.1]}}, "fermi_level_below_the_valence_band_top_eV": {"300 K": [-0.12, -0.06, 0.0, 0.13], "600 K": [-0.3, -0.18, -0.06, 0.11], "900 K": [-0.5, -0.32, -0.13, 0.08]}, "conductivity_mass_in_electron_masses": {"300 K": [1.5, 1.5, 1.5, 1.8], "600 K": [1.7, 1.7, 1.7, 2.0], "900 K": [2.0, 2.0, 2.0, 2.3]}, "seebeck_mass_in_electron_masses": {"300 K": [2.5, 2.4, 2.4, 2.2], "600 K": [2.2, 2.2, 2.2, 1.9], "900 K": [2.0, 2.0, 1.9, 1.7]}, "highest_power_factor_over_relaxation_time_1e10_W_per_m_K2_s": {"300 K": 9.9, "600 K": 19, "900 K": 24}, "doping_at_that_power_factor_per_cm3": {"300 K": 2e+20, "600 K": 4e+20, "900 K": 5e+20}, "seebeck_coefficient_at_that_power_factor_microvolt_per_K": {"300 K": 150, "600 K": 173, "900 K": 183}, "gap_of_these_bands_eV": 2.4}, "ground_state": {"method": "r²SCAN", "program": "dft", "energy_above_hull_meV_per_atom": 44, "magnetic_order": "none"}, "notes_on_the_results": {"notes": ["The bands are r²SCAN's, corrected by a fit to HSE06's own levels at 40 k-points. Near the edges the fit misses a point that is left out of it by about 8 meV, on average.", "The bands have a gap of 2.40 eV, against a gap of 1.65 eV in r²SCAN with spin–orbit coupling. HSE06 places f bands only roughly, so these results would be unreliable if the narrow f bands of La lay near a band edge, which this calculation doesn't tell.", "Within 0.3 eV of their top, the valence bands have maxima at the zone-boundary point k = (0.5, 0, 0) (one valley). Here k is in the reciprocal axes of the conventional cell. Valleys with a barrier of under 15 meV between them count as one."]}, "run_times": {"this_property": ["r²SCAN+SOC single point with band energies, 7 runs (14 atoms, 48 k-points): from 10 s (bands at 25 k-points) to 37 s (bands at 80 k-points) on 16 vCPUs, summing to 2.7 min.", "Gaussian-process model of a hybrid's correction to the bands, 3 runs: 1 to 2 s each on 4 vCPUs (AMD EPYC), summing to 5 s.", "HSE06+SOC single point with band energies, 2 runs (14 atoms, 3×3×3 k-mesh, light settings): 49 s (bands at 12 k-points) and 2.0 min (bands at 18 k-points) on 16 vCPUs.", "BoltzTraP2, band interpolation and Boltzmann transport (14 atoms, 11 bands, 327 irreducible k-points): 8 s on 4 vCPUs (AMD EPYC).", "BoltzTraP2, band interpolation and search for valleys (14 atoms, 11 bands, 327 irreducible k-points): 3 s on 4 vCPUs (AMD EPYC).", "Together these used 89 vCPU-minutes."]}}